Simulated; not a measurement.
{"formula": "TiV6Al2", "space_group": "C2/m", "property": "electric field gradients and quadrupole couplings", "method": {"name": "r²SCAN", "program": "dft", "known_error": "In our tests on 74 crystals, none a known magnet or with a U, 83 quadrupole couplings lay typically 10% from the measured ones, but small ones can be far off, and in four salts with nearly degenerate d orbitals Fe's Mössbauer splittings were mostly 1.6 to 3 times too large."}, "notes": ["The gradients are for atoms at rest. Vzz is the tensor's principal value of largest size. A coupling is the size of eQVzz/h, for the isotope's tabulated quadrupole moment Q (Stone, IAEA, INDC(NDS)-0833, 2021). A site's number counts its element's sites in the structure's order.", "The gradients are those of the magnetic state, whose order, uneven filling of the orbitals or slight distortion can give a site a gradient or an asymmetry that the structure's symmetry forbids. Where it makes a site's atoms differ, the largest is given. An NQR line leaves out the hyperfine field of that order, which would split it.", "The remaining notes are on the crystal's structure and ground state.", "r²SCAN can give a metal moments that are too large, or that the real one lacks, and can choose the wrong order.", "r²SCAN's large moments on V made several metals' volumes over 5% too large in our tests."], "caution": "Some of these results are doubtful; see the notes after them.", "values": {"sites": {"Ti": {"Vzz_1e21_V_per_m2": 4.03, "asymmetry": 0.56, "isotope": "49Ti", "quadrupole_coupling_size_MHz": 24.1, "highest_NQR_line_MHz": 4.99}, "V1": {"Vzz_1e21_V_per_m2": -2.28, "asymmetry": 0.62, "isotope": "51V", "quadrupole_coupling_size_MHz": 2.86, "highest_NQR_line_MHz": 0.589}, "V2": {"Vzz_1e21_V_per_m2": 0.57, "asymmetry": 0.82, "isotope": "51V", "quadrupole_coupling_size_MHz": 0.718, "highest_NQR_line_MHz": 0.143}, "V3": {"Vzz_1e21_V_per_m2": -3.18, "asymmetry": 0.33, "isotope": "51V", "quadrupole_coupling_size_MHz": 4.0, "highest_NQR_line_MHz": 0.848}, "Al": {"Vzz_1e21_V_per_m2": 0.99, "asymmetry": 0.41, "Vzz_axis": "along its bonds to Al and V", "isotope": "27Al", "quadrupole_coupling_size_MHz": 3.5, "highest_NQR_line_MHz": 1.02}}}, "structure": {"cell": {"a": 12.581, "b": 4.364, "c": 5.156, "beta": 112.31}, "sites": [["Ti", "2a", 0, 0, 0], ["V", "4i", 0.2328, 0, 0.1329], ["V", "4i", 0.3388, 0, 0.6796], ["V", "4i", 0.4471, 0, 0.2274], ["Al", "4i", 0.1177, 0, 0.571]], "relaxed_in": "r²SCAN", "starting_structure": "a calculated one from the Alexandria database"}, "ground_state": {"method": "r²SCAN", "program": "dft", "energy_above_hull_meV_per_atom": 79, "magnetic_order": "antiferromagnetic"}, "notes_on_the_results": {"notes": ["By Löwdin's projections, Al's p orbital along the axis of Vzz holds 0.87 electrons, and the two across it 0.97 each on average. These counts move charge from anions to cations, so they compare only between sites with like neighbours, and to about 0.03 electron. In our tests an imbalance of under 0.2 electron followed the gradient poorly.", "At Ti, V1, V2 and V3, a coarser mesh of k-points may change the gradient by up to a quarter, or by 0.04 × 10²¹ V/m² where it is small.", "Where the asymmetry is near 1, Vzz's sign and axis say little."]}, "run_times": {"this_property": ["r²SCAN single point with electric field gradients, 2 runs (18 atoms, spin-polarised): 48 s (336 k-points) and 95 s (720 k-points) on 16 vCPUs (AMD EPYC).", "r²SCAN single point (18 atoms, 336 k-points, spin-polarised): 60 s on 16 vCPUs (AMD EPYC).", "Together these used 54 vCPU-minutes."]}}